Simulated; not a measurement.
{"material": "amorphous Si₇₇B₁₈H₅ at 2.435 g/cm³", "nominal_atomic_percent": {"B": 18.0, "H": 5.0, "Si": 77.0}, "how_its_cells_were_made": "Learned potentials (NEPs) cooled 6 melts of about 104 atoms (starting temperature 2300 to 2600 K) at 5 to 22 K/ps, at the stated density. Of several coolings of each, the amorphous one of lowest energy was annealed by the learned potential PET-MAD. The amorphous ones were 6 from NEP89. VASP, in r²SCAN+rVV10 without spin, then relaxed each glass's atoms at 0 K. Springs hindered gas molecules from forming while it was hot. The density is an input. So fast a quench leaves far more dangling bonds than a real film has, and the composition may really crystallise or unmix.", "cell": "Number 5 of 6. One cell's values scatter about the glass's.", "atoms_in_the_cell": {"B": 19, "H": 5, "Si": 81}, "structure": {"method": "A learned potential's quench, last relaxed in r²SCAN+rVV10 by our DFT code.", "cubic_cell_side_angstrom": 11.923, "positions_angstrom": {"B": [[6.65, 6.03, 0.55], [0.31, 2.04, 0.94], [9.51, 7.51, 1.46], [11.49, 3.56, 0.39], [2.34, 3.63, 11.64], [6.33, 4.55, 1.68], [2.88, 3.49, 1.39], [9.58, 6.18, 2.62], [8.4, 5.48, 8.11], [2.07, 2.13, 0.63], [5.0, 10.93, 4.02], [0.81, 4.5, 11.35], [8.3, 2.68, 3.84], [3.98, 0.45, 3.74], [5.71, 4.59, 0.05], [9.29, 7.83, 3.16], [4.63, 2.07, 3.66], [0.84, 2.76, 11.35], [8.27, 8.58, 1.94]], "H": [[8.58, 3.86, 4.01], [2.83, 10.05, 2.44], [10.06, 8.45, 3.83], [8.95, 6.17, 8.95], [3.07, 3.19, 10.74]], "Si": [[0.31, 10.4, 3.45], [5.23, 2.19, 9.03], [8.07, 8.57, 9.54], [11.74, 7.13, 8.65], [1.26, 10.83, 11.85], [2.47, 4.79, 8.0], [7.06, 11.21, 4.02], [2.49, 7.39, 1.36], [7.24, 8.21, 3.72], [1.9, 0.31, 3.97], [2.14, 5.05, 2.35], [8.83, 2.54, 10.42], [2.29, 0.69, 6.37], [4.55, 4.37, 8.92], [10.8, 1.35, 5.86], [0.22, 9.36, 5.61], [5.9, 8.52, 6.0], [1.9, 0.35, 8.69], [6.41, 7.82, 1.52], [0.46, 5.93, 0.78], [7.34, 2.98, 5.78], [8.24, 10.56, 2.04], [7.26, 10.78, 9.8], [0.35, 5.5, 5.04], [6.25, 1.57, 0.68], [6.56, 2.97, 10.81], [1.6, 2.29, 2.66], [8.96, 6.52, 6.45], [8.52, 10.63, 6.05], [4.95, 10.41, 9.35], [10.85, 10.59, 9.07], [4.0, 7.08, 3.22], [11.27, 7.19, 6.33], [4.76, 3.01, 1.85], [3.93, 4.93, 11.08], [11.33, 5.32, 2.9], [1.21, 10.27, 9.57], [4.4, 9.95, 7.14], [9.23, 3.75, 8.54], [0.14, 3.35, 6.05], [7.75, 0.05, 7.8], [6.02, 1.31, 6.93], [9.51, 3.74, 0.37], [8.63, 5.85, 0.77], [2.54, 8.95, 6.04], [6.46, 5.73, 8.67], [10.32, 11.49, 2.52], [2.67, 5.58, 4.53], [11.09, 7.95, 0.37], [3.05, 0.42, 0.26], [3.93, 11.02, 2.12], [2.93, 6.97, 7.24], [6.51, 7.06, 10.58], [6.03, 5.69, 3.33], [11.46, 3.51, 8.27], [0.29, 1.78, 9.64], [3.89, 0.49, 9.93], [5.22, 6.57, 6.92], [2.37, 3.01, 6.47], [11.36, 3.05, 2.56], [6.57, 1.63, 3.94], [3.91, 3.54, 4.85], [9.96, 1.55, 3.7], [11.33, 0.27, 0.53], [7.72, 3.03, 1.88], [1.91, 8.03, 9.17], [4.23, 9.09, 4.39], [10.36, 8.47, 9.99], [6.98, 11.33, 0.2], [4.73, 8.6, 10.77], [3.0, 7.13, 11.04], [4.45, 11.9, 5.85], [10.29, 0.6, 10.38], [8.33, 6.17, 4.18], [10.81, 11.0, 6.67], [5.35, 9.73, 0.77], [8.95, 1.96, 7.15], [8.0, 8.58, 7.04], [5.75, 4.75, 5.51], [0.62, 5.11, 9.43], [0.9, 9.14, 1.5]]}}, "density": {"method": "It's an input.", "g_per_cm3": 2.43}, "pressure": {"method": "The static pressure at that density, in r²SCAN+rVV10 by our DFT code.", "known_error": "It was within 1.5 GPa of VASP's in 19 films. It depends on the quench, and isn't a prediction of a deposited film's stress.", "gpa": 1.2}, "thermal_conductivity": {"method": "Calculated by the harmonic theory of Allen and Feldman, in r²SCAN+rVV10 without spin, by our plane-wave PAW DFT code. That relaxed the cell's atoms again at its volume, to 0.003 eV/Å, and found its force constants by perturbation theory, at 500 eV and the k-point (¼, ¼, ¼). They were interpolated to 4×4×4 wavevectors. The long-ranged forces of the Born charges are left out in this cell, where the filled and empty levels at that k-point, which may be a defect's, lie within 0.5 eV, and the levels there are smeared by 0.05 eV. A mode's diffusivity sums its couplings to the others by the heat flux, and we gave that sum's delta function a Gaussian's standard deviation of 1.2 meV, which is four spacings of the lower half of the modes. The modes have Bose–Einstein statistics, and the structure is frozen at every temperature. Anharmonicity, the long free paths of sound waves, any electrons' heat and a film's interfaces are left out.", "known_error": "It failed its check, and can read far too low. For 17 films of silicon nitride, silicon and carbon at room temperature, it gave a median 0.7 of the measured value, and 0.4 to 1.0 for eight in ten. It told them apart no better than one constant does. Hydrogenated silicon came out at a third of the measured value, and a bulk diamond-like carbon at under a tenth. Three carbon films read 0.8 to 1.5 at room temperature, and 0.4 to 0.9 at 100 K.", "cautions": ["Some of these results are doubtful; see the notes after them."], "at_300_k_w_per_m_k": 0.725, "along_x_y_and_z_at_300_k_w_per_m_k": [0.678, 0.777, 0.72], "by_temperature_w_per_m_k": {"100 K": 0.426, "150 K": 0.565, "200 K": 0.646, "250 K": 0.695, "300 K": 0.725, "400 K": 0.759, "500 K": 0.776, "600 K": 0.786}, "notes_on_the_results": {"cautions": ["In this cell, halving or doubling the Gaussian changes the value at 100 K by 17%."]}}, "run_times": ["r²SCAN+rVV10 relaxation, perturbation theory and Allen–Feldman sums in our DFT code (105 atoms): 630 s on 16 vCPUs (AMD EPYC)."]}